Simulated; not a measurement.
{"formula": "C5H3Br2N", "space_group": "Pnma", "property": "refractive index and optical absorption", "method": {"name": "r²SCAN+rVV10 by independent particles, moved to HSE06's gap, without excitons, local fields, phonons or spin–orbit coupling", "program": "dft", "known_error": "In our tests on three crystals of molecules or rare-gas atoms the refractive index was 6 to 9% too high, partly because their relaxed cells are denser than the measured ones."}, "notes": ["Local fields, which are strong in a molecule or a molecular ion, would lower the index most along its bonds, and can halve the birefringence.", "The onsets rest on HSE06's gap, which is too narrow in such crystals, and leave out excitons, which lower a real edge and so take back much of that error, or reverse it. In our two tests, that gap lay 0.3 and 0.4 eV above the measured edge of absorption.", "Coordinates of k are in the reciprocal axes of the conventional cell.", "The remaining notes are on the crystal's structure and ground state.", "In a crystal of molecules, the gap in r²SCAN+rVV10 was typically 35 to 45% narrower than by G₀W₀ in our tests."], "structure": {"cell": {"a": 6.053, "b": 6.413, "c": 15.757}, "sites": [["C", "4c", 0.0617, 0.25, 0.0064], ["C", "4c", 0.1726, 0.25, 0.9293], ["C", "4c", 0.1861, 0.25, 0.0803], ["C", "4c", 0.4016, 0.25, 0.9272], ["C", "4c", 0.414, 0.25, 0.0713], ["H", "4c", 0.1073, 0.25, 0.1419], ["H", "4c", 0.3823, 0.25, 0.4914], ["H", "4c", 0.493, 0.25, 0.868], ["N", "4c", 0.0202, 0.25, 0.5013], ["Br", "4c", 0.0089, 0.25, 0.8269], ["Br", "4c", 0.0936, 0.25, 0.3286]], "relaxed_in": "r²SCAN+rVV10", "starting_structure": "a measured one from the Crystallography Open Database"}, "values": {"refractive_index_at_long_wavelengths": 1.86, "electronic_permittivity": 3.45, "refractive_index_at_589_nm": 1.91, "refractive_index_at_589_nm_by_polarisation": {"along a": 1.97, "along b": 1.6, "along c": 2.11}, "birefringence_at_long_wavelengths": 0.46, "birefringence_at_589_nm": 0.511, "abbe_number": 24, "onset_of_direct_absorption_at_1_per_μm_eV": 4.64, "onset_above_band_gap_eV": 0.11, "onset_of_direct_absorption_at_10_per_μm_eV": 4.69, "direct_absorption_at_589_nm_per_μm": 0, "efficiency_of_an_ideal_solar_cell_0.5_μm_thick_by_direct_absorption_percent": 0.0}, "ground_state": {"method": "r²SCAN+rVV10", "program": "dft", "energy_above_hull_meV_per_atom": 321, "magnetic_order": "none"}, "notes_on_the_results": {"notes": ["Every transition is moved up by 0.84 eV, which makes the least direct gap 4.64 eV, as in HSE06. The band gap in HSE06 is 4.52 eV, and without phonons nothing is absorbed between the two.", "The transition across r²SCAN+rVV10's least direct gap, at a point near k = (0.14, 0, 0), is weak: its Kane energy 2|p|²/m is 0.96 eV, as a mean over polarisations (0.05 along a, 0.00 along b and 2.8 along c). That is summed over the 2 transitions within about 0.03 eV of the lowest. The first transition at that point whose mean Kane energy is 1 eV or more lies 0.48 eV higher. But absorption is strong just above that gap, so the transition across the least direct gap doesn't describe the edge.", "Some polarisation reaches 1 per μm at 4.64 eV, and at 4.76 eV all of them do, a spread of 0.12 eV. By axis, it is first reached at 4.73 eV along a, 4.76 eV along b and 4.64 eV along c.", "Up to 12 eV, the mean ε₂, smoothed by 0.1 eV, has 5 peaks, of which the lowest in energy and the most prominent are 4.7 at 5.3 eV, 4.0 at 6.7 eV, 4.2 at 9.5 eV and 3.9 at 10.5 eV."]}, "run_times": {"this_property": ["HSE06 single point with band energies (44 atoms, 12 k-points, bands at 9 k-points): 23 s on 16 vCPUs (AMD EPYC).", "r²SCAN+rVV10 single point with independent-particle optics (44 atoms, 32 k-points, 16-point k-mesh for the optics, 215 bands, k·p interpolation between the k-points): 55 s on 16 vCPUs (Intel Xeon).", "r²SCAN+rVV10 single point with independent-particle optics (44 atoms, 32 k-points, 1 k-point for the optics, 76 empty bands): 33 s on 16 vCPUs (Intel Xeon).", "Together these used 30 vCPU-minutes."]}}